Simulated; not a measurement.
{"title": "SiH₄(g) + H* → SiH₃* + H₂(g), at a surface Si atom on H-covered Si(001)-2×1, strained by +3.0% in its plane", "sort": "exchange with a surface group", "process": "epitaxy on Si from the vapour, or its doping, pretreatment or contamination", "equation": "SiH₄(g) + H* → SiH₃* + H₂(g)", "surface": "H-covered Si(001)-2×1, strained by +3.0% in its plane: rows of dimers, eight to a cell. Each dangling bond bears H. The site is a surface Si atom. In the equation, * marks a group on the surface.", "molecules": ["silane"], "series": [{"series": "exchange with a surface group, as the strain changes (reaction: SiH₄(g) + H* → SiH₃* + H₂(g); crystal: Si; face: (001)-2×1; cover of the other sites: H; at a surface Si atom)", "what_changes": "the strain", "here": "strained by +3.0% in its plane"}, {"series": "exchange with a surface group, as the reaction changes (crystal: Si; face: (001)-2×1; cover of the other sites: H; strain: strained by +3.0% in its plane; at a surface Si atom)", "what_changes": "the reaction", "here": "SiH₄(g) + H* → SiH₃* + H₂(g)"}], "method": {"slab": "The slab has 7 atomic layers, and was built, before its strain, at the bulk's r²SCAN+rVV10 lattice constants. Its lowest two layers are held, as is the underside's ending of H. The top's reconstruction and cover were chosen, and weren't tested against others. For this record DFT relaxed all but the 64 held atoms of the slab's 160 (Si₁₁₂H₄₈), in a periodic cell of 15.84 by 15.84 Å at 90° (2.51 nm²) that is 27.5 Å high.", "dft": "Plane-wave PAW DFT in our DFT code, with a cutoff of 510 eV (around which the plane waves fade out), the single k-point (0.25, 0.25), Gaussian smearing of 0.02 eV and a dipole correction. Each gas is one molecule in a box, at the same cutoff. Structures were converged on r²SCAN+rVV10's own forces, to 0.03 eV/Å unless a doubt says otherwise, by our optimiser, in which a learned potential only chooses the next point. Each energy is then a single point with a search for lower electronic states, magnetic ones included. The values in HSE06-D3(BJ), rev-vdW-DF2, RPBE and ωB97M-V are such single points on r²SCAN+rVV10's structures, and not those methods' own minima or saddles. RPBE has no dispersion term, so can put a state that dispersion binds, as it does a large adsorbed molecule, far too high.", "search": "Paths were searched with the potential PET-MAD (PET-MAD-S 1.6, learned from r²SCAN without spin), with D3(BJ) added. From 2 choices of reacting atoms it relaxed 112 poses with the bonds half made, tried to climb from 18 of them to saddles, and drove the bonds from 10 other starts, and found 16 paths, repeats included. The choices were of these sorts: the two bonds swap partners; the molecule's Si atom gives one of its own H atoms to the leaving group, and takes the surface's. 6 of the lowest paths were then tried in DFT. The record gives one that runs downhill from the gas if there is one, and otherwise the lowest, preferring those without side reactions. Each saddle has a negative curvature in DFT, and was followed down on both sides. A lower path, or another reaction altogether, may exist. Any barrier between the gas and the path's start wasn't searched for in DFT.", "clusters": "A value “on a cluster” is the slab's in ωB97M-V, plus the named method's less ωB97M-V's on H14Si5, which is cut from each structure around the reacting atoms, with H on its 8 cut bonds. A gas is its own cluster. Those runs are our DFT code's, all-electron and scalar-relativistic, with the functionals in x2c-TZVPPall with added diffuse functions, and with no counterpoise correction. CCSD(T) is on restricted Hartree–Fock orbitals, with a frozen core and frozen natural orbitals, in x2c-TZVPPall, and MP2 adds the step to x2c-QZVPPall with diffuse functions, without extrapolating. Whatever the cluster leaves out, such as most of a molecule's binding by dispersion, stays the hybrid's. As a test of the cut, the change from r²SCAN+rVV10 to ωB97M-V in the barrier differs by 0.03 eV between cluster and slab, or 1% of that value.", "zero_point_terms": "They are harmonic, from the vibrations of 11 atoms at and around the reacting bonds, with all the others held. Each is for r²SCAN+rVV10's own states, and needn't suit a method whose value is between others.", "warnings": "The optimiser's points go through the program's interface for dynamics, which can warn of a trajectory's energy whenever the search jumps to an unrelated structure. A real change of electronic state at a given structure shows against its single point, and is then listed as a doubt."}, "known_errors": ["This sort of step hasn't been checked against measurements. Where 17 of our saddles' energies from the gas were set against experiments, mostly for small molecules on silicon and metals, r²SCAN+rVV10 was off by 0.38 eV on average (70% of their mean size), and too low in 16. On the same structures the error was 0.30 eV (55%) in rev-vdW-DF2, 0.28 eV (51%) in RPBE.", "In 94 random steps of this kind, a second search with two to four times the tries found a path more than 0.1 eV lower, or one with no barrier, in 6, where barriers averaged 1.0 eV. Six slower ones hadn't ended, and neither search can find a mechanism that wasn't among its routes.", "On our structures, mostly of non-metals, VASP's single points repeated 133 of r²SCAN+rVV10's barriers to 0.008 eV on average (1% of their mean size), and 159 reaction energies to 0.012 eV (1%). A finer k-mesh moved such values by under 0.01 eV on average (under 1%), and by 0.17 eV at most.", "Energies are electronic ones, extrapolated to no smearing, with no zero-point, thermal or entropy terms and no spin–orbit coupling. They hold for this slab and coverage, and the slab's size wasn't varied for this case."], "reacting_bonds": {"site_and_mechanism": "the molecule's Si atom gives one of its own H atoms to the leaving group, and takes the surface's", "bonds_to_form": ["Si161–Si11", "Si161–H159", "H163–H162"], "bonds_to_break": ["Si161–H162", "Si161–H163", "Si11–H159"]}, "outcome": "One saddle was found on the path.", "values": [{"quantity": "barrier", "definition": "The energy of the saddle less that of the path's start.", "eV": {"r²SCAN+rVV10": 2.32, "CCSD(T) on a cluster": 2.52, "HSE06-D3(BJ)": 2.33, "rev-vdW-DF2": 2.21, "RPBE": 2.34, "ωB97M-V": 2.46}, "agreement": "The slab's 4 methods with dispersion span 0.25 eV, or 11% of r²SCAN+rVV10's value.", "zero_point_term_to_add_eV": {"r²SCAN+rVV10": -0.11}}, {"quantity": "saddle's energy from the gas", "definition": "The energy of the saddle less that of the reactants apart. It's negative where the saddle lies below the gas's level.", "eV": {"r²SCAN+rVV10": 2.11, "CCSD(T) on a cluster": 2.24, "HSE06-D3(BJ)": 2.02, "rev-vdW-DF2": 1.99, "RPBE": 2.5, "ωB97M-V": 2.17}, "agreement": "The slab's 4 methods with dispersion agree on the sign, and span 0.18 eV, or 9% of r²SCAN+rVV10's value. RPBE, without dispersion, has the same sign as r²SCAN+rVV10.", "zero_point_term_to_add_eV": {"r²SCAN+rVV10": -0.07}}, {"quantity": "reverse barrier", "definition": "The energy of the saddle less that of the path's end.", "eV": {"r²SCAN+rVV10": 2.28, "CCSD(T) on a cluster": 2.39, "HSE06-D3(BJ)": 2.31, "rev-vdW-DF2": 2.22, "RPBE": 2.49, "ωB97M-V": 2.28}, "agreement": "The slab's 4 methods with dispersion span 0.09 eV, or 4% of r²SCAN+rVV10's value.", "zero_point_term_to_add_eV": {"r²SCAN+rVV10": 0.0}}, {"quantity": "largest rise", "definition": "Each method's own largest rise from one state to a later one, between the reactants and the products, among the states that it calculated. In r²SCAN+rVV10 it's from the path's start to the saddle.", "eV": {"r²SCAN+rVV10": 2.32, "CCSD(T) on a cluster": 2.52, "HSE06-D3(BJ)": 2.33, "rev-vdW-DF2": 2.21, "RPBE": 2.5, "ωB97M-V": 2.46}, "agreement": "The slab's 4 methods with dispersion span 0.25 eV, or 11% of r²SCAN+rVV10's value.", "zero_point_term_to_add_eV": {"r²SCAN+rVV10": -0.11}}, {"quantity": "adsorption energy", "definition": "The energy of the path's start less that of the reactants apart. It's negative where the gas binds, before it reacts. Only places near the reacting sites were searched.", "eV": {"r²SCAN+rVV10": -0.21, "CCSD(T) on a cluster": -0.28, "HSE06-D3(BJ)": -0.31, "rev-vdW-DF2": -0.22, "RPBE": 0.16, "ωB97M-V": -0.29}, "agreement": "The slab's 4 methods with dispersion agree on the sign, and span 0.10 eV, or 48% of r²SCAN+rVV10's value. RPBE, without dispersion, has the opposite sign to r²SCAN+rVV10.", "zero_point_term_to_add_eV": {"r²SCAN+rVV10": 0.04}}, {"quantity": "reaction energy", "definition": "The energy of the products apart less that of the reactants apart. It's negative where the step releases energy. The surface after was relaxed from this path's end, and may not be in its lowest form.", "eV": {"r²SCAN+rVV10": -0.17, "CCSD(T) on a cluster": -0.14, "HSE06-D3(BJ)": -0.27, "rev-vdW-DF2": -0.21, "RPBE": 0.01, "ωB97M-V": -0.09}, "agreement": "The slab's 4 methods with dispersion agree on the sign, and span 0.18 eV, or 106% of r²SCAN+rVV10's value.", "zero_point_term_to_add_eV": {"r²SCAN+rVV10": -0.1}}, {"quantity": "reaction energy before anything leaves", "definition": "The energy of the path's end less that of the reactants apart.", "eV": {"r²SCAN+rVV10": -0.18, "CCSD(T) on a cluster": -0.15, "HSE06-D3(BJ)": -0.3, "rev-vdW-DF2": -0.23, "RPBE": 0.01, "ωB97M-V": -0.11}, "agreement": "The slab's 4 methods with dispersion agree on the sign, and span 0.19 eV, or 106% of r²SCAN+rVV10's value.", "zero_point_term_to_add_eV": {"r²SCAN+rVV10": -0.07}}, {"quantity": "desorption energy of what leaves", "definition": "The energy of the products apart less that of the path's end. It includes the surface's relaxation afterwards, and no barrier to it was searched for.", "eV": {"r²SCAN+rVV10": 0.01, "CCSD(T) on a cluster": 0.02, "HSE06-D3(BJ)": 0.02, "rev-vdW-DF2": 0.02, "RPBE": 0.0, "ωB97M-V": 0.02}, "agreement": "The slab's 4 methods with dispersion agree on the sign, and span 0.01 eV.", "zero_point_term_to_add_eV": {"r²SCAN+rVV10": -0.03}}], "rate_constants": {"about": "log₁₀ of rates in s⁻¹ over one saddle at one site, by harmonic transition-state theory. Each takes its method's energies, and r²SCAN+rVV10's quantum vibrations of the atoms that the zero-point terms cover, with those under 50 cm⁻¹ raised to that. The spread is that of the methods with dispersion. It isn't the whole error, since tunnelling, other paths, anharmonic motion and the other atoms' entropy are left out. None is given where a barrier is too low for the theory, or from a molecule that the method binds by under 3kT. They haven't been checked against measurements, and aren't rates of growth or etching.", "tables": [{"of": "From the gas over the saddle. It's for a free site and an ideal gas at 1 Torr, and holds while adsorbed molecules mostly desorb again. None is given where they would mostly fill the site.", "rates": [{"celsius": 400, "log10_per_second": {"r²SCAN+rVV10": -11.2, "CCSD(T) on a cluster": -12.2, "HSE06-D3(BJ)": -10.6, "rev-vdW-DF2": -10.4, "RPBE": -14.2, "ωB97M-V": -11.7}, "spread_in_decades": 1.8}, {"celsius": 600, "log10_per_second": {"r²SCAN+rVV10": -7.5, "CCSD(T) on a cluster": -8.3, "HSE06-D3(BJ)": -7.0, "rev-vdW-DF2": -6.8, "RPBE": -9.8, "ωB97M-V": -7.9}, "spread_in_decades": 1.5}, {"celsius": 800, "log10_per_second": {"r²SCAN+rVV10": -5.1, "CCSD(T) on a cluster": -5.7, "HSE06-D3(BJ)": -4.7, "rev-vdW-DF2": -4.6, "RPBE": -7.0, "ωB97M-V": -5.4}, "spread_in_decades": 1.1}, {"celsius": 1000, "log10_per_second": {"r²SCAN+rVV10": -3.4, "CCSD(T) on a cluster": -4.0, "HSE06-D3(BJ)": -3.1, "rev-vdW-DF2": -3.0, "RPBE": -5.0, "ωB97M-V": -3.7}, "spread_in_decades": 1.0}]}, {"of": "From the path's start over the saddle. The molecule can desorb instead, so this doesn't rank gases by how readily they react.", "rates": [{"celsius": 400, "log10_per_second": {"r²SCAN+rVV10": null, "CCSD(T) on a cluster": -5.3, "HSE06-D3(BJ)": -3.9, "rev-vdW-DF2": -3.0, "RPBE": null, "ωB97M-V": -4.9}}, {"celsius": 600, "log10_per_second": {"r²SCAN+rVV10": null, "CCSD(T) on a cluster": -1.1, "HSE06-D3(BJ)": 0.0, "rev-vdW-DF2": null, "RPBE": null, "ωB97M-V": -0.7}}]}]}, "states": {"about": "All of these are r²SCAN+rVV10's, unless a key names another method. An atom's number is its place in the cell, and a bonded neighbour is any atom within about 1.3 times the sum of the covalent radii, which at a saddle can be a mere contact. Energies count from the surface before the step, with any arriving gas far away. An imaginary wavenumber is from DFT's curvature along a direction that the optimiser's model gave, so its size is a lower limit. Stiff vibrations are the harmonic ones above 1300 cm⁻¹, of the atoms around the reacting bonds alone. Bader's charges are left out where their basins were doubtful, and on a slab with covalent bonds between like atoms, where their signs can mislead. Löwdin's are on another scale, and are too positive by the electrons that their orbitals miss, as their mean shows. A slab's gap and edges are those of the whole thin slab at its k-points, surface states and underside included, so they aren't the material's own. Those points omit Γ, so they can overstate even the slab's gap, and serve only to compare states. Where a molecule has no bound empty level, its LUMO is a state of its box. The dipole is the whole cell's, and is positive where its positive end is on top.", "in_order": [{"state": "the surface before the step", "is": "a minimum", "lengths_Å": {"Si11–H159": 1.49}, "stiff_vibrations_per_cm": [2149, 2156], "bonded_neighbours_Å": {"Si11": "H159 1.49, Si23 2.39, Si27 2.39, Si12 2.42", "H159": "Si11 1.49"}, "loewdin_charges_e": {"Si11": 0.15, "H159": -0.04, "mean of all atoms": 0.04}, "gap_eV": {"r²SCAN+rVV10": 1.64, "HSE06-D3(BJ)": 2.09}, "band_edges_from_the_vacuum_eV": {"r²SCAN+rVV10": {"highest_filled": -5.43, "lowest_empty": -3.79}, "HSE06-D3(BJ)": {"highest_filled": -5.67, "lowest_empty": -3.58}}, "dipole_e_Å": 0.14}, {"state": "the arriving gas", "is": "a molecule of SiH₄", "lengths_Å": {"H163–H162": 2.42, "Si161–H162": 1.48, "Si161–H163": 1.48}, "stiff_vibrations_per_cm": [2237, 2242, 2243, 2244], "bonded_neighbours_Å": {"Si161": "H164 1.48, H163 1.48, H162 1.48, H165 1.48", "H162": "Si161 1.48", "H163": "Si161 1.48"}, "loewdin_charges_e": {"Si161": 0.56, "H162": -0.08, "H163": -0.08, "mean of all atoms": 0.05}, "homo_lumo_gap_eV": {"r²SCAN+rVV10": 8.81, "HSE06-D3(BJ)": 9.0}}, {"state": "the path's start", "is": "a minimum", "energy_eV": -0.21, "lengths_Å": {"Si161–Si11": 4.12, "Si161–H159": 2.99, "H163–H162": 2.42, "Si161–H162": 1.49, "Si161–H163": 1.48, "Si11–H159": 1.49}, "stiff_vibrations_per_cm": [2150, 2158, 2210, 2231, 2236, 2241], "bonded_neighbours_Å": {"Si11": "H159 1.49, Si23 2.39, Si27 2.39, Si12 2.42", "H159": "Si11 1.49", "Si161": "H165 1.48, H164 1.48, H163 1.48, H162 1.49", "H162": "Si161 1.49", "H163": "Si161 1.48"}, "loewdin_charges_e": {"Si11": 0.15, "H159": -0.06, "Si161": 0.53, "H162": -0.11, "H163": -0.07, "mean of all atoms": 0.04}, "gap_eV": {"r²SCAN+rVV10": 1.64, "HSE06-D3(BJ)": 2.09}, "dipole_e_Å": 0.15}, {"state": "the saddle", "is": "a saddle", "energy_eV": 2.11, "lengths_Å": {"Si161–Si11": 3.53, "Si161–H159": 2.64, "H163–H162": 1.15, "Si161–H162": 1.52, "Si161–H163": 1.64, "Si11–H159": 1.5}, "angles_deg": {"H162–Si161–Si11": 149, "H163–Si161–Si11": 167, "H159–Si11–Si161": 43, "H162–Si161–H159": 171, "H163–Si161–H159": 145, "Si11–H159–Si161": 114, "Si161–H162–H163": 74, "Si161–H163–H162": 63}, "imaginary_wavenumber_per_cm": 1081, "stiff_vibrations_per_cm": [1666, 2116, 2139, 2154, 2218, 2245], "bonded_neighbours_Å": {"Si11": "H159 1.50, Si27 2.39, Si23 2.39, Si12 2.41", "H159": "Si11 1.50", "Si161": "H165 1.48, H164 1.48, H162 1.52, H163 1.64", "H162": "Si161 1.52", "H163": "Si161 1.64"}, "loewdin_charges_e": {"Si11": 0.15, "H159": -0.06, "Si161": 0.13, "H162": 0.07, "H163": 0.1, "mean of all atoms": 0.04}, "gap_eV": {"r²SCAN+rVV10": 1.63, "HSE06-D3(BJ)": 2.08}, "dipole_e_Å": 0.14}, {"state": "the path's end", "is": "a minimum", "energy_eV": -0.18, "lengths_Å": {"Si161–Si11": 2.34, "Si161–H159": 1.49, "H163–H162": 0.74, "Si161–H162": 3.5, "Si161–H163": 3.85, "Si11–H159": 3.18}, "stiff_vibrations_per_cm": [2147, 2195, 2204, 2210, 4430], "bonded_neighbours_Å": {"Si11": "Si161 2.34, Si23 2.39, Si27 2.39, Si12 2.42", "H159": "Si161 1.49", "Si161": "H159 1.49, H164 1.49, H165 1.49, Si11 2.34", "H162": "H163 0.74", "H163": "H162 0.74"}, "loewdin_charges_e": {"Si11": 0.01, "H159": -0.07, "Si161": 0.4, "H162": 0.03, "H163": 0.04, "mean of all atoms": 0.04}, "gap_eV": {"r²SCAN+rVV10": 1.64, "HSE06-D3(BJ)": 2.09}, "dipole_e_Å": 0.14}, {"state": "the surface after the step", "is": "a minimum", "lengths_Å": {"Si161–Si11": 2.34, "Si161–H159": 1.49, "Si11–H159": 3.18}, "stiff_vibrations_per_cm": [2148, 2193, 2206, 2212], "bonded_neighbours_Å": {"Si11": "Si161 2.34, Si27 2.39, Si23 2.39, Si12 2.42", "H159": "Si161 1.49", "Si161": "H159 1.49, H164 1.49, H165 1.49, Si11 2.34"}, "loewdin_charges_e": {"Si11": 0.0, "H159": -0.07, "Si161": 0.41, "mean of all atoms": 0.04}, "gap_eV": {"r²SCAN+rVV10": 1.64, "HSE06-D3(BJ)": 2.09}, "band_edges_from_the_vacuum_eV": {"r²SCAN+rVV10": {"highest_filled": -5.43, "lowest_empty": -3.79}, "HSE06-D3(BJ)": {"highest_filled": -5.68, "lowest_empty": -3.59}}, "dipole_e_Å": 0.14}, {"state": "the leaving gas", "is": "a molecule of H₂", "lengths_Å": {"H163–H162": 0.74}, "stiff_vibrations_per_cm": [4428], "bonded_neighbours_Å": {"H162": "H163 0.74", "H163": "H162 0.74"}, "loewdin_charges_e": {"H162": 0.04, "H163": 0.04, "mean of all atoms": 0.04}, "homo_lumo_gap_eV": {"r²SCAN+rVV10": 10.91, "HSE06-D3(BJ)": 11.49}}]}, "structures": {"about": "Positions in Å of the reacting groups and the atoms that hold them, with the vacuum along +z. The slab is periodic in its plane, so two bonded atoms may be printed a cell apart. The minima and saddles are r²SCAN+rVV10's.", "the path's start": "Si11 8.70 7.92 14.77; Si12 11.12 7.92 14.76; Si23 8.05 5.94 13.60; Si27 8.05 9.90 13.60; H159 8.23 7.93 16.18; Si161 5.97 6.47 17.48; H162 5.96 6.11 16.04; H163 4.76 5.91 18.13; H164 7.19 5.92 18.12; H165 5.96 7.95 17.61", "the saddle": "Si11 8.74 7.93 14.76; Si12 11.15 7.92 14.75; Si23 8.04 5.94 13.63; Si27 8.05 9.90 13.60; H159 8.33 7.98 16.20; Si161 6.18 6.55 16.76; H162 4.89 5.75 16.85; H163 5.02 6.23 17.88; H164 7.13 5.99 17.75; H165 5.84 7.97 17.05", "the path's end": "Si11 8.68 7.92 14.77; Si12 11.10 7.92 14.77; Si23 8.05 5.94 13.59; Si27 8.05 9.90 13.59; H159 8.22 9.22 17.63; Si161 7.81 7.97 16.94; H162 5.73 8.13 19.74; H163 5.64 8.82 20.00; H164 8.27 6.81 17.75; H165 6.33 7.93 16.85"}, "run_times": ["relaxations with the learned potential PET-MAD and D3(BJ) (160 atoms): 37 s on 8 vCPUs (AMD EPYC).", "search for the step's paths with the learned potential PET-MAD and D3(BJ) (165 atoms): 3,632 s on 16 vCPUs (Intel Xeon).", "r²SCAN+rVV10 relaxation in our DFT code, with the learned potential PET-MAD choosing the steps, 5 runs (160 to 165 atoms): 73 to 102 s each on 16 vCPUs (AMD EPYC).", "r²SCAN+rVV10 single point in our DFT code, with a search for lower electronic states, 8 runs (160 to 165 atoms): 118 to 192 s each on 16 vCPUs (AMD EPYC, Intel Xeon).", "r²SCAN+rVV10 relaxation of a molecule in our DFT code, with the learned potential PET-MAD choosing the steps, 2 runs (2 to 5 atoms): 15 to 19 s each on 8 vCPUs (AMD EPYC).", "r²SCAN+rVV10 single point of a molecule in our DFT code, with a search for lower electronic states, 2 runs (2 to 5 atoms): 14 to 20 s each on 8 vCPUs (AMD EPYC).", "r²SCAN+rVV10 search for saddles and their ends in our DFT code, with the learned potential PET-MAD choosing the steps (165 atoms): 2,804 s on 16 vCPUs (AMD EPYC).", "rev-vdW-DF2 single point of a molecule in our DFT code, with a search for lower electronic states, 2 runs (2 to 5 atoms): 8 to 10 s each on 8 vCPUs (AMD EPYC).", "RPBE single point of a molecule in our DFT code, with a search for lower electronic states, 2 runs (2 to 5 atoms): 5 to 6 s each on 8 vCPUs (AMD EPYC).", "HSE06-D3(BJ) single point of a molecule in our DFT code, with a search for lower electronic states, 2 runs (2 to 5 atoms): 8 to 15 s each on 8 vCPUs (AMD EPYC).", "ωB97M-V single point of a molecule in our DFT code, with a search for lower electronic states, 2 runs (2 to 5 atoms): 33 to 37 s each on 8 vCPUs (AMD EPYC).", "rev-vdW-DF2 single point in our DFT code, with a search for lower electronic states (160 atoms): 105 s on 16 vCPUs (AMD EPYC).", "RPBE single point in our DFT code, with a search for lower electronic states (160 atoms): 80 s on 16 vCPUs (AMD EPYC).", "HSE06-D3(BJ) single point in our DFT code, with a search for lower electronic states (160 atoms): 19 s on one H200.", "ωB97M-V single point in our DFT code, with a search for lower electronic states (160 atoms): 69 s on one H200.", "rev-vdW-DF2 single points on 4 structures in our DFT code, with a search for lower electronic states (165 atoms): 582 s on 16 vCPUs (AMD EPYC).", "RPBE single points on 4 structures in our DFT code, with a search for lower electronic states (165 atoms): 406 s on 16 vCPUs (AMD EPYC).", "HSE06-D3(BJ) single points on 4 structures in our DFT code, with a search for lower electronic states (165 atoms): 81 s on one H200.", "ωB97M-V single points on 4 structures in our DFT code, with a search for lower electronic states (165 atoms): 302 s on one H200.", "r²SCAN+rVV10 force constants by finite differences in our DFT code, 5 runs (160 to 165 atoms): 832 to 2,255 s each on 16 vCPUs (AMD EPYC, Intel Xeon).", "r²SCAN+rVV10 force constants by finite differences in our DFT code, 2 runs (2 to 5 atoms): 18 to 48 s each on 8 vCPUs (AMD EPYC).", "single points of a molecule or a capped cluster in HSE06-D3(BJ), ωB97M-V, r²SCAN+rVV10, in a triple-zeta basis, in our DFT code, 7 runs (2 to 19 atoms): 3 to 20 s each on 8 vCPUs (AMD EPYC, Intel Xeon).", "CCSD(T) of a molecule or a capped cluster in a triple-zeta basis, with MP2 in a quadruple-zeta one, in our DFT code, 7 runs (2 to 19 atoms): 4 to 243 s each on 8 vCPUs (AMD EPYC, Intel Xeon)."]}